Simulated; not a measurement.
{"material": "Cr on BAs(110)", "family": "semiconductors under one contact", "design": {"semiconductor": "BAs", "face": "(110)", "contact": "Cr"}, "name": "Cr on BAs(110)", "semiconductor": "BAs", "semiconductor_face": "(110)", "contact": "Cr", "contact_structure": "bcc", "contact_space_group": "Im-3m", "spin": "none, so any magnetic order is left out", "terminating_element": null, "segregated_element": null, "method": "Periodic cells of alternating semiconductor and contact, each with two interfaces and its own orientation of the contact, which takes the strain. The learned potential PET-MAD chose each cell's endings and arrangement. Our DFT code then relaxed all but the semiconductor's middle in r²SCAN (PAW, 480 eV). A barrier joins r²SCAN's Fermi level to the bulk's HSE06 band edges through the electrostatic potential in that middle, with spin–orbit coupling in the valence edge. It and the interface energy are means of the cell's two interfaces. The interface energy is against the bulk semiconductor and the strained contact, whose strain energy is the learned potential's, at the chemical potentials given, which are in the middle of any range that is left free, and against the pure element for any added atoms. That with no reservoir has each cell at the potentials that favour it least, of those that the two crystals allow. A relaxation has settled once its forces are under 0.12 eV/Å and the next step promises under 0.03 eV, or once they are under 0.35 eV/Å and two steps have gained under 0.03 eV.", "check_against_measurements": {"summary": "The calculated electron barriers were compared with 84 published values, for cleanly laid metals and a few silicides on 16 semiconductors, and their difference between two semiconductors under one contact was 0.42 eV off (root mean square), or 0.38 eV without two partly finished cases. Diamond, SiC, GaN and ZnO were then set aside, as their barriers had been 0.6 to 1.2 eV off in separate checks of changing the contact, and on the other eleven it was 0.30 eV off, against 0.58 eV for predicting none, with barriers that were 0.16 eV too low on average, and nearly 0.4 eV on ZnS, ZnTe and CdTe. The difference between two contacts on one III–V crystal was worse than predicting none, and so was that between two nitrides or other such compounds on Si or Ge. On Ge, counting a later comparison, six of the seven contacts that were calculated under 0.35 eV measure 0.49 to 0.60. The ordered alloys, InAs, GaSb, AlSb, AlP, BP, BAs, BeTe, CdSe, the polar faces of CdS, compound contacts on any of these but Si and Ge, hole barriers, interface energies and the effect of changing the face are unchecked.", "properties": {"electron barrier": {"bar": "missed, with an error in a change of 0.42 eV, against a bar of 0.40 and 1.50 for predicting no change, once two partly finished cases are counted", "least_change_taken_as_resolved": "0.45 eV"}}, "failed": {"a barrier's change between two contacts on one III–V crystal": "an error in a change of 0.22 eV, against a bar of 0.40 and 0.17 for predicting no change", "a barrier's change between two nitrides or other such compounds on Si or Ge": "an error in a change of 0.36 eV, against a bar of 0.40 and 0.26 for predicting no change"}}, "notes": ["arsenic's chemical potential is against its layers as r²SCAN relaxed them, which lie much further apart than in grey arsenic", "every interface is clean and at 0 K; the search lets the outer 3 to 4 Å of each crystal mix, which for a reactive metal can take up most or all of the contact, as that may be only 11 Å thick", "the search is short and can miss the lowest arrangement, and the barriers have no image lowering or band bending", "the k-mesh is shifted to leave out the zone's centre, so states at a band's very edge aren't sampled; a negative barrier means that the Fermi level lies in the band, and its size is rough", "VASP supplied the band edges' small steps from the k-mesh to the true extrema, and the spin–orbit shift"], "caution": "Some of these results are doubtful; see the notes after them.", "electron_barrier_eV": 1.27, "hole_barrier_eV": 0.49, "hse06_band_gap_eV": 1.76, "interface_energy_J_per_m2": 1.61, "interface_energy_with_no_reservoir_J_per_m2": 1.63, "values_are": "means over the cells", "cells_without_a_result": 0, "barrier_standard_error_eV": 0.13, "barrier_standard_error_is": "from these cells' scatter", "chemical_potentials_against_the_elements_eV": {"B": -0.1, "As": -0.1, "Cr": 0.0}, "cells": [{"contact_face": "(100)", "contact_strains_percent": [3.6, -2.3], "area_angstrom2": 48.6, "formula": "As39B40Cr57", "electron_barrier_eV": 1.4, "hole_barrier_eV": 0.36, "interface_energy_J_per_m2": 1.42, "rough_electron_barriers_at_the_semiconductors_upper_and_lower_faces_from_the_field_in_its_middle_eV": [1.27, 1.54], "k_mesh": [4, 4, 1], "largest_force_eV_per_angstrom": 0.133, "relaxation_settled": true, "thickest_mixed_layer_angstrom": 1.5, "contact_atoms": 57, "contact_atoms_over_3.6_angstrom_from_the_semiconductors": 30, "structure_from_the_learned_potential": {"lattice_angstrom": [[3.384, 4.786, 0.0], [-6.769, 4.786, 0.0], [-2.676, 0.859, 35.702]], "species": ["Cr", "Cr", "Cr", "Cr", "Cr", "Cr", "Cr", "Cr", "Cr", "Cr", "Cr", "Cr", "Cr", "Cr", "Cr", "Cr", "Cr", "Cr", "B", "B", "B", "Cr", "As", "As", "B", "As", "B", "As", "As", "As", "B", "B", "As", "B", "As", "B", "B", "As", "B", "As", "B", "As", "B", "As", "B", "As", "B", "As", "B", "As", "B", "As", "B", "As", "B", "As", "B", "As", "B", "As", "B", "As", "B", "As", "B", "As", "B", "As", "B", "As", "B", "As", "B", "As", "B", "As", "B", "As", "B", "As", "As", "B", "As", "B", "B", "As", "B", "As", "B", "As", "As", "B", "As", "Cr", "As", "As", "Cr", "B", "B", "B", "Cr", "Cr", "Cr", "Cr", "Cr", "Cr", "Cr", "Cr", "Cr", "Cr", "Cr", "Cr", "Cr", "Cr", "Cr", "Cr", "Cr", "Cr", "Cr", "Cr", "Cr", "Cr", "Cr", "Cr", "Cr", "Cr", "Cr", "Cr", "Cr", "Cr", "Cr", "Cr", "Cr", "Cr", "Cr", "Cr"], "cartesian_positions_angstrom": [[0.32, 2.216, -14.963], [-4.185, 5.412, -14.951], [-1.925, 3.826, -14.941], [2.014, 4.603, -14.928], [-0.234, 6.219, -14.926], [-2.499, 7.8, -14.919], [-1.672, 1.829, -13.607], [-6.172, 5.004, -13.57], [-2.197, 5.82, -13.559], [-4.447, 7.424, -13.531], [-3.918, 3.389, -13.526], [0.052, 4.238, -13.525], [0.264, 2.228, -12.175], [-4.168, 5.366, -12.161], [-1.902, 3.813, -12.062], [2.024, 4.661, -12.04], [-0.244, 6.188, -12.046], [-2.475, 7.849, -12.014], [-1.672, 1.827, -11.436], [-2.234, 5.868, -11.431], [-6.094, 5.169, -11.396], [-4.815, 6.979, -10.778], [0.064, 4.087, -10.541], [-3.551, 3.656, -10.372], [-1.503, 6.895, -10.275], [-3.553, 8.722, -9.996], [0.036, 4.818, -8.493], [-5.057, 6.056, -8.486], [-1.708, 5.945, -8.478], [-1.695, 1.309, -8.488], [-3.423, 4.753, -8.46], [0.003, 0.141, -8.277], [0.009, 3.586, -6.819], [-1.704, 7.168, -6.776], [-3.392, 3.568, -6.777], [1.715, 2.416, -6.765], [-1.695, 2.401, -6.759], [-3.376, 8.394, -6.722], [-3.392, 4.782, -5.084], [-1.693, 5.974, -5.083], [0.006, 0.013, -5.05], [-5.072, 5.995, -5.078], [0.007, 4.783, -5.098], [-1.691, 1.207, -5.076], [-1.692, 7.18, -3.384], [-3.384, 3.59, -3.384], [-5.077, 7.18, -3.384], [-3.384, 8.376, -3.384], [-1.692, 2.393, -3.384], [0.0, 3.59, -3.384], [-3.384, 4.786, -1.692], [-1.692, 5.983, -1.692], [-6.769, 4.786, -1.692], [-5.077, 5.983, -1.692], [0.0, 4.786, -1.692], [-1.692, 1.197, -1.692], [-1.692, 7.18, 0.0], [-3.384, 3.59, 0.0], [1.692, 2.393, 0.0], [-3.384, 8.376, 0.0], [-1.692, 2.393, 0.0], [0.0, 3.59, 0.0], [-3.384, 4.786, 1.692], [-1.692, 5.983, 1.692], [0.0, 0.0, 1.692], [-5.077, 5.983, 1.692], [0.0, 4.786, 1.692], [1.692, 5.983, 1.692], [-1.692, 7.18, 3.384], [-3.384, 3.59, 3.384], [-5.077, 7.18, 3.384], [-3.384, 8.376, 3.384], [-1.692, 2.393, 3.384], [0.0, 3.59, 3.384], [-3.39, 4.786, 5.063], [-1.703, 5.986, 5.067], [0.005, 0.006, 5.105], [-5.07, 5.995, 5.083], [-0.006, 4.785, 5.078], [-1.695, 1.192, 5.067], [-3.395, 3.57, 6.73], [-1.72, 7.214, 6.743], [0.002, 3.536, 6.761], [-1.709, 2.375, 6.757], [-5.056, 7.178, 6.781], [-3.389, 8.411, 6.848], [0.0, 4.806, 8.308], [-1.72, 5.946, 8.355], [-3.454, 4.827, 8.35], [-1.682, 1.196, 8.448], [-5.061, 6.112, 8.535], [0.045, 0.078, 8.553], [-3.55, 3.575, 10.0], [-0.045, 5.973, 10.112], [-3.292, 9.082, 10.645], [-0.333, 3.542, 10.721], [-2.359, 5.497, 10.858], [-4.787, 6.59, 11.421], [-1.095, 7.269, 11.479], [1.393, 5.872, 11.616], [-4.632, 4.603, 12.067], [-2.35, 3.035, 12.082], [1.628, 3.879, 12.146], [-0.001, 1.495, 12.193], [-2.968, 7.096, 12.25], [-0.609, 5.461, 12.383], [-0.377, 3.457, 13.623], [-3.18, 9.097, 13.633], [-2.649, 5.058, 13.641], [-4.893, 6.671, 13.639], [-0.928, 7.484, 13.668], [1.34, 5.869, 13.731], [-4.598, 4.68, 15.01], [-2.345, 3.085, 15.024], [-0.092, 1.48, 15.042], [1.603, 3.871, 15.046], [-2.912, 7.07, 15.047], [-0.656, 5.47, 15.092], [-0.372, 3.477, 16.477], [-4.886, 6.669, 16.474], [-2.631, 5.075, 16.48], [1.319, 5.869, 16.499], [-3.194, 9.062, 16.476], [-0.942, 7.464, 16.477], [-2.351, 3.078, 17.893], [-0.092, 1.483, 17.901], [-4.606, 4.676, 17.892], [-0.657, 5.473, 17.918], [1.601, 3.876, 17.912], [-2.915, 7.069, 17.904], [-0.94, 7.468, 19.309], [1.317, 5.872, 19.325], [-3.193, 9.064, 19.328], [-2.632, 5.075, 19.328], [-0.376, 3.476, 19.328], [-4.887, 6.668, 19.324]]}, "structure_relaxed_in_r2scan": {"lattice_angstrom": [[3.384, 4.786, 0.0], [-6.769, 4.786, 0.0], [-2.665, 0.88, 35.474]], "species": ["Cr", "Cr", "Cr", "Cr", "Cr", "Cr", "Cr", "Cr", "Cr", "Cr", "Cr", "Cr", "Cr", "Cr", "Cr", "Cr", "Cr", "Cr", "B", "B", "B", "Cr", "As", "As", "B", "As", "B", "As", "As", "As", "B", "B", "As", "B", "As", "B", "B", "As", "B", "As", "B", "As", "B", "As", "B", "As", "B", "As", "B", "As", "B", "As", "B", "As", "B", "As", "B", "As", "B", "As", "B", "As", "B", "As", "B", "As", "B", "As", "B", "As", "B", "As", "B", "As", "B", "As", "B", "As", "B", "As", "As", "B", "As", "B", "B", "As", "B", "As", "B", "As", "As", "B", "As", "Cr", "As", "As", "Cr", "B", "B", "B", "Cr", "Cr", "Cr", "Cr", "Cr", "Cr", "Cr", "Cr", "Cr", "Cr", "Cr", "Cr", "Cr", "Cr", "Cr", "Cr", "Cr", "Cr", "Cr", "Cr", "Cr", "Cr", "Cr", "Cr", "Cr", "Cr", "Cr", "Cr", "Cr", "Cr", "Cr", "Cr", "Cr", "Cr", "Cr", "Cr"], "cartesian_positions_angstrom": [[0.265, 2.157, -14.852], [-4.243, 5.35, -14.872], [-1.979, 3.756, -14.856], [1.95, 4.54, -14.836], [-0.275, 6.157, -14.844], [-2.55, 7.737, -14.896], [-1.739, 1.744, -13.464], [-6.232, 4.925, -13.501], [-2.252, 5.73, -13.494], [-4.525, 7.339, -13.48], [-3.969, 3.301, -13.466], [-0.007, 4.182, -13.403], [0.188, 2.127, -12.085], [-4.213, 5.302, -12.091], [-1.951, 3.763, -11.994], [1.996, 4.575, -11.943], [-0.273, 6.164, -11.984], [-2.576, 7.783, -12.104], [-1.691, 1.737, -11.098], [-2.275, 5.857, -11.346], [-6.11, 5.073, -11.318], [-4.885, 6.904, -10.723], [0.039, 3.992, -10.5], [-3.576, 3.725, -10.27], [-1.713, 7.038, -10.18], [-3.406, 8.499, -9.905], [0.017, 4.816, -8.508], [-5.059, 6.038, -8.426], [-1.721, 5.95, -8.434], [-1.688, 1.269, -8.606], [-3.42, 4.767, -8.414], [0.016, 0.111, -8.284], [0.009, 3.603, -6.813], [-1.705, 7.187, -6.752], [-3.385, 3.576, -6.765], [1.704, 2.422, -6.743], [-1.69, 2.403, -6.816], [-3.388, 8.4, -6.694], [-3.392, 4.78, -5.07], [-1.7, 5.98, -5.079], [0.007, 0.018, -5.035], [-5.075, 5.998, -5.071], [-0.005, 4.791, -5.091], [-1.687, 1.204, -5.104], [-1.692, 7.18, -3.384], [-3.384, 3.59, -3.384], [-5.077, 7.18, -3.384], [-3.384, 8.376, -3.384], [-1.692, 2.393, -3.384], [0.0, 3.59, -3.384], [-3.384, 4.786, -1.692], [-1.692, 5.983, -1.692], [-6.769, 4.786, -1.692], [-5.077, 5.983, -1.692], [0.0, 4.786, -1.692], [-1.692, 1.197, -1.692], [-1.692, 7.18, 0.0], [-3.384, 3.59, 0.0], [1.692, 2.393, 0.0], [-3.384, 8.376, 0.0], [-1.692, 2.393, 0.0], [0.0, 3.59, 0.0], [-3.384, 4.786, 1.692], [-1.692, 5.983, 1.692], [0.0, 0.0, 1.692], [-5.077, 5.983, 1.692], [0.0, 4.786, 1.692], [1.692, 5.983, 1.692], [-1.692, 7.18, 3.384], [-3.384, 3.59, 3.384], [-5.077, 7.18, 3.384], [-3.384, 8.376, 3.384], [-1.692, 2.393, 3.384], [0.0, 3.59, 3.384], [-3.388, 4.789, 5.055], [-1.697, 5.983, 5.059], [0.004, 0.007, 5.1], [-5.067, 5.994, 5.095], [-0.0, 4.783, 5.071], [-1.693, 1.191, 5.066], [-3.388, 3.577, 6.714], [-1.71, 7.216, 6.718], [0.007, 3.539, 6.744], [-1.7, 2.378, 6.746], [-5.057, 7.183, 6.808], [-3.38, 8.407, 6.831], [0.014, 4.81, 8.283], [-1.706, 5.94, 8.307], [-3.44, 4.829, 8.335], [-1.663, 1.207, 8.452], [-5.056, 6.084, 8.594], [0.049, 0.041, 8.546], [-3.573, 3.554, 9.946], [-0.072, 5.968, 10.079], [-3.3, 8.955, 10.618], [-0.42, 3.522, 10.648], [-2.369, 5.493, 10.784], [-4.767, 6.5, 11.137], [-1.135, 7.248, 11.439], [1.327, 5.84, 11.605], [-4.659, 4.569, 12.009], [-2.429, 3.001, 12.055], [1.548, 3.865, 12.062], [-0.052, 1.464, 12.107], [-3.03, 7.053, 12.194], [-0.7, 5.418, 12.329], [-0.419, 3.411, 13.545], [-3.238, 9.067, 13.555], [-2.7, 5.011, 13.599], [-4.953, 6.632, 13.525], [-0.987, 7.435, 13.626], [1.309, 5.844, 13.695], [-4.662, 4.631, 14.943], [-2.388, 3.047, 14.969], [-0.132, 1.44, 14.973], [1.55, 3.818, 14.946], [-2.967, 7.023, 14.97], [-0.709, 5.422, 15.024], [-0.424, 3.434, 16.365], [-4.932, 6.63, 16.372], [-2.687, 5.037, 16.403], [1.264, 5.834, 16.418], [-3.245, 9.024, 16.364], [-0.994, 7.431, 16.39], [-2.399, 3.036, 17.794], [-0.135, 1.442, 17.793], [-4.655, 4.628, 17.785], [-0.698, 5.434, 17.82], [1.555, 3.835, 17.772], [-2.963, 7.02, 17.796], [-0.99, 7.427, 19.204], [1.264, 5.836, 19.212], [-3.244, 9.022, 19.197], [-2.681, 5.029, 19.234], [-0.425, 3.434, 19.19], [-4.933, 6.627, 19.199]]}}, {"contact_face": "(110)", "contact_strains_percent": [3.6, 3.6], "area_angstrom2": 48.6, "formula": "As39B37Cr58", "electron_barrier_eV": 1.14, "hole_barrier_eV": 0.62, "interface_energy_J_per_m2": 1.79, "depth_of_the_deepest_atom_whose_bonding_differs_from_the_bulks_angstrom": 3.5, "k_mesh": [4, 4, 1], "largest_force_eV_per_angstrom": 0.059, "relaxation_settled": true, "thickest_mixed_layer_angstrom": 0.5, "contact_atoms": 58, "contact_atoms_over_3.6_angstrom_from_the_semiconductors": 38, "structure_from_the_learned_potential": {"lattice_angstrom": [[3.384, 4.786, 0.0], [-6.769, 4.786, 0.0], [4.649, -0.161, 35.94]], "species": ["Cr", "Cr", "Cr", "Cr", "Cr", "Cr", "Cr", "Cr", "Cr", "Cr", "Cr", "Cr", "Cr", "Cr", "Cr", "Cr", "B", "B", "As", "As", "Cr", "As", "As", "As", "B", "As", "B", "B", "B", "As", "B", "As", "B", "As", "As", "B", "As", "B", "B", "As", "B", "As", "B", "As", "B", "As", "B", "As", "B", "As", "B", "As", "B", "As", "B", "As", "B", "As", "B", "As", "B", "As", "B", "As", "B", "As", "B", "As", "B", "As", "B", "As", "B", "As", "B", "As", "B", "As", "B", "As", "B", "As", "B", "As", "B", "B", "As", "As", "As", "As", "Cr", "As", "B", "B", "Cr", "Cr", "Cr", "Cr", "Cr", "Cr", "Cr", "Cr", "Cr", "Cr", "Cr", "Cr", "Cr", "Cr", "Cr", "Cr", "Cr", "Cr", "Cr", "Cr", "Cr", "Cr", "Cr", "Cr", "Cr", "Cr", "Cr", "Cr", "Cr", "Cr", "Cr", "Cr", "Cr", "Cr", "Cr", "Cr", "Cr", "Cr", "Cr", "Cr"], "cartesian_positions_angstrom": [[-3.216, 3.923, -15.766], [-1.553, 6.327, -15.744], [-2.413, 8.696, -15.716], [-0.69, 3.949, -15.71], [0.125, 1.537, -15.678], [0.996, 6.326, -15.67], [-4.088, 6.31, -15.672], [1.822, 3.943, -15.654], [-0.741, 7.591, -13.824], [-4.906, 4.998, -13.822], [0.967, 2.728, -13.782], [-2.374, 5.084, -13.778], [2.718, 5.038, -13.737], [-1.537, 2.844, -13.7], [-3.274, 7.449, -13.685], [0.139, 5.269, -13.636], [-3.329, 3.976, -12.331], [-0.253, 3.708, -12.325], [-1.64, 6.421, -11.997], [-4.825, 6.247, -11.92], [1.752, 3.859, -11.907], [-1.689, 1.395, -11.837], [-3.36, 3.601, -10.238], [-0.021, 3.558, -10.134], [-1.682, 7.224, -10.116], [-3.361, 8.448, -10.1], [-5.031, 7.191, -10.083], [-1.712, 2.368, -10.05], [-3.368, 4.801, -8.511], [-1.691, 5.993, -8.473], [-0.011, 4.803, -8.457], [-5.064, 5.971, -8.441], [0.003, 0.012, -8.415], [1.689, 5.957, -8.413], [-3.38, 3.594, -6.795], [-1.687, 7.18, -6.776], [-0.005, 3.582, -6.772], [1.701, 2.401, -6.765], [-1.698, 2.386, -6.754], [-3.373, 8.38, -6.744], [-3.382, 4.788, -5.089], [-1.687, 5.985, -5.081], [0.003, 0.002, -5.065], [-5.074, 5.985, -5.076], [0.0, 4.783, -5.079], [-1.693, 1.196, -5.066], [-1.692, 7.18, -3.384], [-3.384, 3.59, -3.384], [-5.077, 7.18, -3.384], [-3.384, 8.376, -3.384], [-1.692, 2.393, -3.384], [0.0, 3.59, -3.384], [-3.384, 4.786, -1.692], [-1.692, 5.983, -1.692], [-6.769, 4.786, -1.692], [-5.077, 5.983, -1.692], [0.0, 4.786, -1.692], [-1.692, 1.197, -1.692], [-1.692, 7.18, 0.0], [-3.384, 3.59, 0.0], [1.692, 2.393, 0.0], [-3.384, 8.376, 0.0], [-1.692, 2.393, 0.0], [0.0, 3.59, 0.0], [-3.384, 4.786, 1.692], [-1.692, 5.983, 1.692], [0.0, 0.0, 1.692], [-5.077, 5.983, 1.692], [0.0, 4.786, 1.692], [1.692, 5.983, 1.692], [-1.692, 7.18, 3.384], [-3.384, 3.59, 3.384], [-5.077, 7.18, 3.384], [-3.384, 8.376, 3.384], [-1.692, 2.393, 3.384], [0.0, 3.59, 3.384], [-3.387, 4.794, 5.1], [-1.701, 5.979, 5.08], [0.01, 0.007, 5.081], [-5.071, 5.984, 5.067], [-0.022, 4.791, 5.044], [-1.694, 1.171, 5.05], [1.7, 2.447, 6.693], [0.007, 3.612, 6.7], [-1.722, 2.334, 6.732], [-1.72, 7.177, 6.755], [-3.367, 8.423, 6.794], [-3.4, 3.565, 6.823], [1.639, 5.94, 8.478], [-5.238, 6.379, 8.519], [-1.514, 3.781, 8.551], [-1.787, 6.204, 8.578], [-3.358, 9.492, 8.595], [-3.536, 3.717, 9.094], [-0.243, 4.97, 10.222], [-3.669, 7.333, 10.27], [-5.296, 4.846, 10.323], [0.488, 2.674, 10.405], [-2.007, 2.629, 10.415], [-2.828, 5.038, 10.483], [2.336, 4.877, 10.482], [-1.118, 7.409, 10.51], [1.391, 3.753, 12.264], [-0.27, 1.362, 12.274], [-4.527, 6.184, 12.3], [0.569, 6.154, 12.343], [-1.964, 6.166, 12.354], [-2.808, 8.549, 12.35], [-1.151, 3.795, 12.363], [-3.654, 3.793, 12.399], [-1.963, 2.561, 14.306], [2.257, 4.963, 14.318], [-5.375, 4.975, 14.304], [-1.129, 7.361, 14.328], [-0.27, 4.963, 14.302], [0.562, 2.569, 14.312], [-3.679, 7.37, 14.294], [-2.833, 4.979, 14.323], [0.562, 6.16, 16.288], [1.408, 3.767, 16.277], [-2.823, 8.558, 16.295], [-1.978, 6.165, 16.284], [-1.132, 3.769, 16.29], [-0.284, 1.374, 16.282], [-4.518, 6.166, 16.293], [-3.671, 3.772, 16.284], [-0.298, 4.963, 18.254], [0.564, 2.566, 18.266], [-3.657, 7.356, 18.26], [-2.827, 4.972, 18.268], [-1.994, 2.576, 18.261], [2.249, 4.971, 18.266], [-5.351, 4.963, 18.273], [-1.128, 7.349, 18.268]]}, "structure_relaxed_in_r2scan": {"lattice_angstrom": [[3.384, 4.786, 0.0], [-6.769, 4.786, 0.0], [4.364, -0.008, 35.815]], "species": ["Cr", "Cr", "Cr", "Cr", "Cr", "Cr", "Cr", "Cr", "Cr", "Cr", "Cr", "Cr", "Cr", "Cr", "Cr", "Cr", "B", "B", "As", "As", "Cr", "As", "As", "As", "B", "As", "B", "B", "B", "As", "B", "As", "B", "As", "As", "B", "As", "B", "B", "As", "B", "As", "B", "As", "B", "As", "B", "As", "B", "As", "B", "As", "B", "As", "B", "As", "B", "As", "B", "As", "B", "As", "B", "As", "B", "As", "B", "As", "B", "As", "B", "As", "B", "As", "B", "As", "B", "As", "B", "As", "B", "As", "B", "As", "B", "B", "As", "As", "As", "As", "Cr", "As", "B", "B", "Cr", "Cr", "Cr", "Cr", "Cr", "Cr", "Cr", "Cr", "Cr", "Cr", "Cr", "Cr", "Cr", "Cr", "Cr", "Cr", "Cr", "Cr", "Cr", "Cr", "Cr", "Cr", "Cr", "Cr", "Cr", "Cr", "Cr", "Cr", "Cr", "Cr", "Cr", "Cr", "Cr", "Cr", "Cr", "Cr", "Cr", "Cr", "Cr", "Cr"], "cartesian_positions_angstrom": [[-3.002, 3.798, -15.693], [-1.337, 6.206, -15.69], [-2.19, 8.529, -15.673], [-0.48, 3.798, -15.766], [0.364, 1.391, -15.767], [1.197, 6.178, -15.726], [-3.872, 6.149, -15.658], [2.057, 3.795, -15.694], [-0.468, 7.46, -13.671], [-4.767, 4.875, -13.851], [1.144, 2.592, -13.786], [-2.081, 4.89, -13.703], [2.892, 4.936, -13.745], [-1.272, 2.608, -13.851], [-3.116, 7.337, -13.718], [0.376, 5.035, -13.839], [-3.46, 4.303, -12.144], [-0.255, 3.679, -12.437], [-1.708, 6.385, -11.936], [-4.699, 6.158, -11.889], [1.796, 3.833, -11.966], [-1.812, 1.405, -11.922], [-3.391, 3.602, -10.169], [-0.027, 3.544, -10.177], [-1.717, 7.231, -10.066], [-3.38, 8.469, -10.102], [-5.039, 7.193, -10.067], [-1.737, 2.382, -10.101], [-3.392, 4.804, -8.468], [-1.706, 5.988, -8.446], [-0.023, 4.793, -8.479], [-5.083, 5.978, -8.427], [-0.019, 0.025, -8.406], [1.668, 5.974, -8.44], [-3.394, 3.594, -6.774], [-1.703, 7.182, -6.757], [-0.014, 3.585, -6.782], [1.687, 2.404, -6.758], [-1.712, 2.391, -6.762], [-3.392, 8.385, -6.744], [-3.391, 4.789, -5.078], [-1.696, 5.985, -5.072], [-0.006, 0.002, -5.063], [-5.083, 5.987, -5.071], [-0.008, 4.784, -5.081], [-1.7, 1.198, -5.072], [-1.692, 7.18, -3.384], [-3.384, 3.59, -3.384], [-5.077, 7.18, -3.384], [-3.384, 8.376, -3.384], [-1.692, 2.393, -3.384], [0.0, 3.59, -3.384], [-3.384, 4.786, -1.692], [-1.692, 5.983, -1.692], [-6.769, 4.786, -1.692], [-5.077, 5.983, -1.692], [0.0, 4.786, -1.692], [-1.692, 1.197, -1.692], [-1.692, 7.18, 0.0], [-3.384, 3.59, 0.0], [1.692, 2.393, 0.0], [-3.384, 8.376, 0.0], [-1.692, 2.393, 0.0], [0.0, 3.59, 0.0], [-3.384, 4.786, 1.692], [-1.692, 5.983, 1.692], [0.0, 0.0, 1.692], [-5.077, 5.983, 1.692], [0.0, 4.786, 1.692], [1.692, 5.983, 1.692], [-1.692, 7.18, 3.384], [-3.384, 3.59, 3.384], [-5.077, 7.18, 3.384], [-3.384, 8.376, 3.384], [-1.692, 2.393, 3.384], [0.0, 3.59, 3.384], [-3.374, 4.786, 5.098], [-1.686, 5.973, 5.064], [0.022, 0.012, 5.082], [-5.057, 5.982, 5.07], [0.006, 4.805, 5.037], [-1.675, 1.182, 5.05], [1.715, 2.439, 6.69], [0.047, 3.664, 6.723], [-1.62, 2.39, 6.692], [-1.694, 7.164, 6.726], [-3.344, 8.389, 6.787], [-3.368, 3.537, 6.809], [2.08, 6.129, 8.503], [-5.03, 6.38, 8.558], [-1.499, 3.826, 8.601], [-1.748, 6.194, 8.554], [-3.373, 9.143, 8.744], [-3.55, 3.681, 9.064], [-0.374, 4.922, 10.359], [-3.741, 7.448, 10.285], [-5.347, 4.871, 10.32], [0.368, 2.538, 10.343], [-2.125, 2.582, 10.42], [-2.886, 5.015, 10.476], [2.115, 4.85, 10.472], [-1.163, 7.383, 10.479], [1.319, 3.736, 12.302], [-0.357, 1.35, 12.28], [-4.604, 6.186, 12.31], [0.483, 6.164, 12.386], [-2.058, 6.167, 12.357], [-2.884, 8.566, 12.32], [-1.205, 3.782, 12.319], [-3.744, 3.792, 12.396], [-2.037, 2.553, 14.262], [2.188, 4.945, 14.273], [-5.457, 4.985, 14.263], [-1.218, 7.37, 14.302], [-0.359, 4.966, 14.269], [0.464, 2.57, 14.268], [-3.749, 7.366, 14.269], [-2.896, 4.973, 14.28], [0.495, 6.163, 16.218], [1.333, 3.776, 16.206], [-2.898, 8.558, 16.233], [-2.043, 6.17, 16.225], [-1.209, 3.773, 16.239], [-0.359, 1.384, 16.226], [-4.59, 6.171, 16.217], [-3.74, 3.772, 16.2], [-0.35, 4.938, 18.163], [0.487, 2.585, 18.172], [-3.757, 7.372, 18.142], [-2.889, 4.976, 18.176], [-2.073, 2.567, 18.171], [2.172, 4.984, 18.176], [-5.426, 4.973, 18.162], [-1.184, 7.347, 18.171]]}}], "notes_on_the_results": {"notes": ["in cell 2 the two interfaces together are rich in the semiconductor's anions, as the search could choose among a face's endings and add atoms; a real contact with fewer to draw on could have another barrier", "at hole barriers under 0.23 eV the Fermi level is inside r²SCAN's own valence band, whose holes may hold the barrier up", "in 1 of its 2 cells the two crystals have mixed, so the interface isn't abrupt: the barrier there is that of the mixed layer found, and not of the contact's own crystal and face, and the interface energy includes the heat of that reaction, as far as this thin cell and short search let it go"]}, "run_times": ["structure search with the learned potential PET-MAD, 4 runs (134 to 206 atoms): 708 to 1,025 s each on 16 vCPUs (AMD EPYC).", "r²SCAN relaxation in our DFT code, 2 runs (134 to 136 atoms): 225 to 576 s each on 16 vCPUs (AMD EPYC, Intel Xeon).", "r²SCAN single point in our DFT code (136 atoms): 793 s on 16 vCPUs (AMD EPYC).", "r²SCAN single point in our DFT code (134 atoms): 170 s on 16 vCPUs (Intel Xeon)."]}